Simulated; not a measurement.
{"formula": "Cd2TeS", "space_group": "I-42d", "property": "Seebeck coefficient against doping and temperature", "of": {"carriers": "electrons"}, "method": {"name": "Boltzmann equation at a constant relaxation time, on HSE06's bands with spin–orbit coupling, as our own script fitted them to its levels and r²SCAN's", "program": "The DFT code and BoltzTraP2 26.3.1"}, "notes": ["BoltzTraP2 interpolated the bands from 90 k-points that symmetry leaves distinct, and misses further points near the edges by about 1 meV.", "Each mass is that of one parabolic band with as many electrons and the same conductivity or Seebeck coefficient.", "The values without an axis are for grains of all orientations side by side.", "While one sign of carrier conducts, the coefficient depends on how the relaxation time changes with energy, and not on its length. The second set of values has scattering in proportion to the density of states, which in doped crystals missed measurements by more, nearly always falling short, and sometimes had the wrong sign.", "The highest power factor is sought among the dopings of 10¹⁷ to 10²¹ per cm³ that give the coefficient the carriers' own sign, and leave the Fermi level within 0.5 eV of the gap.", "Doping only moves the Fermi level in the static crystal's bands, which is crude at 10²¹ per cm³. Phonon drag and polarons are left out, and whether the crystal can be so doped or so heated isn't calculated.", "The remaining notes are on the crystal's structure and ground state.", "Without spin–orbit coupling, a narrow gap in r²SCAN+rVV10 of a compound of Sb, Te, Hg or Tl can be too wide as well as too narrow.", "With spin–orbit coupling a gap in r²SCAN+rVV10 is usually too narrow, so it needn't be nearer the real one than the gap without."], "caution": "Some of these results are doubtful; see the notes after them.", "values": {"net_doping_per_cm3": [1e+18, 1e+19, 1e+20, 1e+21], "seebeck_coefficient_microvolt_per_K": {"300 K": [-234, -82, -22, null], "600 K": [-324, -146, -45, null], "900 K": [-380, -194, -67, null]}, "seebeck_coefficient_with_scattering_by_density_of_states_microvolt_per_K": {"300 K": [-185, -49, -5, null], "600 K": [-269, -98, -12, null], "900 K": [-320, -137, -21, null]}, "seebeck_coefficient_by_axis_microvolt_per_K": {"a": {"300 K": [-235, -83, -23, null], "600 K": [-324, -147, -45, null], "900 K": [-381, -194, -67, null]}, "c": {"300 K": [-234, -82, -22, null], "600 K": [-324, -146, -44, null], "900 K": [-380, -194, -66, null]}}, "conductivity_over_relaxation_time_1e18_per_ohm_m_s": {"300 K": [0.21, 1.9, 13, null], "600 K": [0.19, 1.8, 13, null], "900 K": [0.18, 1.7, 13, null]}, "conductivity_over_relaxation_time_by_axis_1e18_per_ohm_m_s": {"a": {"300 K": [0.2, 1.9, 13, null], "600 K": [0.19, 1.8, 13, null], "900 K": [0.18, 1.7, 13, null]}, "c": {"300 K": [0.21, 1.9, 13, null], "600 K": [0.2, 1.8, 13, null], "900 K": [0.18, 1.7, 13, null]}}, "undoped_seebeck_coefficient_microvolt_per_K": {"900 K": -649}, "undoped_seebeck_coefficient_with_scattering_by_density_of_states_microvolt_per_K": {"900 K": -851}, "undoped_seebeck_coefficient_by_axis_microvolt_per_K": {"a": {"900 K": -674}, "c": {"900 K": -603}}, "undoped_conductivity_over_relaxation_time_1e18_per_ohm_m_s": {"900 K": 0.00036}, "undoped_conductivity_over_relaxation_time_by_axis_1e18_per_ohm_m_s": {"a": {"900 K": 0.00035}, "c": {"900 K": 0.00037}}, "undoped_carriers_of_each_sign_per_cm3": {"900 K": 1700000000000000.0}, "fermi_level_above_the_conduction_band_bottom_eV": {"300 K": [0.0, 0.12, 0.47, null], "600 K": [-0.06, 0.1, 0.46, null], "900 K": [-0.15, 0.06, 0.45, null]}, "conductivity_mass_in_electron_masses": {"300 K": [0.14, 0.15, 0.21, null], "600 K": [0.15, 0.16, 0.21, null], "900 K": [0.16, 0.17, 0.22, null]}, "seebeck_mass_in_electron_masses": {"300 K": [0.13, 0.13, 0.16, null], "600 K": [0.13, 0.14, 0.16, null], "900 K": [0.14, 0.14, 0.16, null]}, "highest_power_factor_over_relaxation_time_1e10_W_per_m_K2_s": {"300 K": 1.4, "600 K": 3.9, "900 K": 7.0}, "doping_at_that_power_factor_per_cm3": {"300 K": 4e+18, "600 K": 1e+19, "900 K": 2e+19}, "seebeck_coefficient_at_that_power_factor_microvolt_per_K": {"300 K": -131, "600 K": -137, "900 K": -134}, "gap_of_these_bands_eV": 1.51}, "structure": {"cell": {"a": 6.185, "c": 12.311}, "sites": [["Cd", "8d", 0.2867, 0.25, 0.125], ["Te", "4a", 0, 0, 0], ["S", "4b", 0, 0, 0.5]], "relaxed_in": "r²SCAN+rVV10", "starting_structure": "a calculated one from the Alexandria database"}, "ground_state": {"method": "r²SCAN+rVV10", "program": "dft", "energy_above_hull_meV_per_atom": 19, "magnetic_order": "none"}, "notes_on_the_results": {"notes": ["The bands are r²SCAN's, corrected by a fit to HSE06's own levels at 35 k-points. Near the edges the fit misses a point that is left out of it by about 1 meV, on average.", "The bands have a gap of 1.51 eV, against a gap of 1.10 eV in r²SCAN with spin–orbit coupling.", "Within 0.3 eV of their bottom, the conduction bands have minima at Γ (one valley).", "The undoped values hang on the gap, and the coefficient above all on the assumption that electrons and holes have the same relaxation time. At 900 K they hold only for a perfect crystal, since a real one's defects can outnumber so few carriers. At 900 K the coefficient can be tens of μV/K off, since the sums count no state over 18 kT from the Fermi level. At 300 and 600 K the gap is too wide for the sums to give them.", "A null Seebeck coefficient at one doping is where the Fermi level would lie over 0.5 eV beyond the gap, which wasn't calculated.", "The remaining notes are on the crystal's structure and ground state.", "Learned potentials relaxed some other structures of this formula and put them higher, and DFT didn't calculate them, so one may still be lower."], "on_the_method": {"known_error": "In our only tests with gaps over 1 eV in r²SCAN, on three oxides and TiCoSb, whose gaps reach 2.2 eV, it fell short of all 14 measured coefficients, typically by a third."}}, "run_times": {"this_property": ["r²SCAN single point, 2 runs (8 atoms): 9 s (36 k-points) and 17 s (200 k-points) on 4 vCPUs (AMD EPYC).", "r²SCAN single point with band energies, 2 runs (8 atoms, 36 k-points): 8 s (bands at 3 k-points) and 19 s (bands at 49 k-points) on 4 vCPUs (AMD EPYC).", "r²SCAN+SOC single point with band energies, 4 runs (8 atoms, 36 k-points): from 14 s (bands at 16 k-points) to 28 s (bands at 56 k-points) on 16 vCPUs (AMD EPYC), summing to 75 s.", "r²SCAN+SOC single point with band energies, 2 runs (8 atoms, 36 k-points): 25 s (bands at 3 k-points) and 27 s (bands at 5 k-points) on 4 vCPUs (AMD EPYC).", "Gaussian-process model of a hybrid's correction to the bands, 3 runs: 1 to 2 s each on 4 vCPUs (AMD EPYC), summing to 5 s.", "HSE06+SOC single point with band energies, 2 runs (8 atoms, 16 k-points, light settings): 3.6 min (bands at 12 k-points) and 4.2 min (bands at 18 k-points) on 16 vCPUs (AMD EPYC).", "BoltzTraP2, band interpolation and Boltzmann transport (8 atoms, 10 bands, 90 irreducible k-points): 8 s on 4 vCPUs (AMD EPYC).", "BoltzTraP2, band interpolation and search for valleys (8 atoms, 10 bands, 90 irreducible k-points): 7 s on 4 vCPUs (AMD EPYC).", "Together these used 2.5 vCPU-hours."]}}